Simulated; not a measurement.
{"formula": "ScTaRh2Bi2", "space_group": "Pmn2_1", "property": "effective masses", "method": {"name": "r²SCAN without spin–orbit coupling or phonons, as the bare bands' conductivity masses, averaged over each edge's carriers at 300 K", "program": "The DFT code and BoltzTraP2 26.3.1", "known_error": "We have no test on the edges of a gap that may lie between d levels, whose masses depend strongly on the functional."}, "notes": ["A carrier's mass is the harmonic mean over directions.", "The distance to the next band is the least at one k-point, among the states within 0.1 eV of the edge.", "Spin–orbit coupling on its heavy atoms can change the masses markedly.", "Coordinates of k are in the reciprocal axes of the conventional cell.", "The remaining notes are on the crystal's structure and ground state.", "With spin–orbit coupling a gap in r²SCAN is usually too narrow, so it needn't be nearer the real one than the gap without."], "caution": "Some of these results are doubtful; see the notes after them.", "values": {"electron_mass_mₑ": 0.94, "electron_masses_by_direction_mₑ": {"along c": 0.58, "along b": 1.3, "along a": 1.4}, "electron_density_of_states_mass_mₑ": 2.0, "effective_density_of_conduction_states_at_300_K_per_cm3": 7e+19, "conduction_bottom_at": "near k = (0.44, 0, 0)", "distance_to_the_next_conduction_band_eV": 0.0, "hole_mass_mₑ": 0.58, "hole_masses_by_direction_mₑ": {"along a": 0.29, "along c": 0.62, "along b": 20}, "hole_density_of_states_mass_mₑ": 1.1, "effective_density_of_valence_states_at_300_K_per_cm3": 2.7e+19, "valence_top_at": "Γ", "distance_to_the_next_valence_band_eV": 0.14}, "structure": {"cell": {"a": 4.478, "b": 8.965, "c": 6.335}, "sites": [["Sc", "2a", 0, 0.1235, 0], ["Ta", "2a", 0, 0.6227, 0.0236], ["Rh", "2a", 0, 0.3892, 0.2827], ["Rh", "2a", 0, 0.8582, 0.2442], ["Bi", "2a", 0, 0.1204, 0.4971], ["Bi", "2a", 0, 0.6322, 0.5308]], "relaxed_in": "r²SCAN", "starting_structure": "a calculated one from the Open Quantum Materials Database"}, "ground_state": {"method": "r²SCAN", "program": "dft", "energy_above_hull_meV_per_atom": 3, "magnetic_order": "none"}, "notes_on_the_results": {"notes": ["HSE06 puts the conduction bottom near k = (0.23, 0.5, 0), so the electrons' masses may differ from these.", "The remaining notes are on the crystal's structure and ground state.", "Spin–orbit coupling narrows the gap in r²SCAN little, if at all. In our tests on such compounds of Pb, Bi or Po, that gap was typically 20 to 30% narrower than HSE06's, which may itself be too wide."]}, "run_times": {"this_property": ["r²SCAN single point with band energies (12 atoms, 96 k-points, bands at 48 k-points): 36 s on 4 vCPUs (AMD EPYC).", "r²SCAN single point with band energies, 5 runs (12 atoms, 96 k-points): from 22 s (bands at 254 k-points) to 36 s (bands at 320 k-points) on 16 vCPUs (AMD EPYC), summing to 2.2 min.", "BoltzTraP2, band interpolation and Boltzmann transport (12 atoms, 7 bands, 744 irreducible k-points): 21 s on 4 vCPUs (AMD EPYC).", "Together these used 40 vCPU-minutes."]}}